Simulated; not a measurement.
{"formula": "TlEuBr3", "space_group": "Cmcm", "property": "refractive index and optical absorption", "method": {"name": "r²SCAN+rVV10 by independent particles, moved to HSE06's gap, without excitons, local fields, phonons or spin–orbit coupling", "program": "dft", "known_error": "In our test on PbTe, whose gap spin–orbit coupling nearly closes, this method falsely made it a solar cell of 28% efficiency."}, "notes": ["Spin–orbit coupling, which is left out, may change the gap and this spectrum.", "The onsets share the error of HSE06's gap. In our tests on three rock-salt chalcogenides of divalent europium, HSE06's gap was 1 to 1.5 eV narrower than the measured one, and we have no test on its other compounds.", "Coordinates of k are in the reciprocal axes of the conventional cell.", "The remaining notes are on the crystal's structure and ground state.", "r²SCAN can make the volume of a compound of divalent Eu 5% too small.", "r²SCAN puts europium's filled 4f states too high, so the real gap may be much wider than r²SCAN's.", "The ground state's two gaps alone don't show whether spin–orbit coupling has inverted the bands.", "With spin–orbit coupling a gap in r²SCAN+rVV10 is usually too narrow, unless the bands are inverted, so it needn't be nearer the real one than the gap without.", "r²SCAN+rVV10 can choose the wrong magnetic order, or give one to a crystal that really has none."], "caution": "Some of these results are doubtful; see the notes after them.", "structure": {"cell": {"a": 4.388, "b": 13.955, "c": 11.072}, "sites": [["Tl", "4c", 0, 0.2509, 0.25], ["Eu", "4a", 0, 0, 0], ["Br", "4c", 0, 0.9233, 0.25], ["Br", "8f", 0, 0.359, 0.5549]], "relaxed_in": "r²SCAN+rVV10", "starting_structure": "a calculated one, made by putting other elements into a structure from the Materials Project or the Crystallography Open Database and relaxing it with the learned potential PET-OMat"}, "values": {"refractive_index_at_long_wavelengths": 1.92, "electronic_permittivity": 3.68, "refractive_index_at_589_nm": 1.98, "refractive_index_at_589_nm_by_polarisation": {"along a": 2.02, "along b": 1.96, "along c": 1.96}, "birefringence_at_long_wavelengths": 0.044, "birefringence_at_589_nm": 0.065, "abbe_number": null, "onset_of_direct_absorption_at_1_per_μm_eV": 2.76, "onset_above_band_gap_eV": 0.14, "onset_of_direct_absorption_at_10_per_μm_eV": 3.37, "direct_absorption_at_589_nm_per_μm": 0, "efficiency_of_an_ideal_solar_cell_0.5_μm_thick_by_direct_absorption_percent": 7.3}, "ground_state": {"method": "r²SCAN+rVV10", "program": "dft", "energy_above_hull_meV_per_atom": 32, "magnetic_order": "ferromagnetic", "kind_of_order_is_decided_in_this_method": false}, "notes_on_the_results": {"notes": ["Spin–orbit coupling takes much of r²SCAN+rVV10's gap, so this spectrum, which lacks it, may be far from the real one.", "Every transition is moved up by 1.99 eV, which makes the least direct gap 2.63 eV, as in HSE06. That is also its band gap, to within 0.02 eV.", "The transition across r²SCAN+rVV10's least direct gap, at the zone-boundary point k = (0, 1, 0), is weak: its Kane energy 2|p|²/m is 0.10 eV, as a mean over polarisations (0.28 along a, 0.01 along b and 0.01 along c). That is summed over the 4 transitions within about 0.03 eV of the lowest. No transition at that point up to 3.0 eV higher has a mean Kane energy of 1 eV.", "Some polarisation reaches 1 per μm at 2.66 eV, and at 3.25 eV all of them do, a spread of 0.59 eV. By axis, it is first reached at 2.66 eV along a, 2.99 eV along b and 3.25 eV along c.", "Up to 10 eV, the mean ε₂, smoothed by 0.1 eV, has peaks of 1.0 at 3.4 eV, 0.99 at 3.9 eV and 8.8 at 7.9 eV.", "The mean index rises by 0.0677 from 656 to 486 nm, for an Abbe number of 14.5, which doesn't count, since the crystal absorbs at or near those wavelengths.", "Sunlight (AM1.5G) offers 4.8 mA/cm² above the band gap of 2.62 eV, of which a film 500 nm thick on a mirror, with no reflection at its front, absorbs 3.4. With only the radiative loss of a perfect absorber with that gap, a film's efficiency would be 7.3%. That is as uncertain as the absorption near the edge.", "The shift exceeds the gap that it corrects, so the strength of the absorption near the edge is uncertain. Where that absorption is strong, the index is uncertain too, even at long wavelengths. In a magnet one shift for all transitions is crude, and those within an ion's own shell, which colour many such crystals, are missing. With Tl, spin–orbit coupling could lower the edge by anything from almost nothing to about 1.2 eV, and no value from this spectrum is corrected for that. If p, d or f levels of Tl form a band edge, spin–orbit coupling mixes them, which can brighten a weak or forbidden transition, though not one that parity forbids, and can shrink the spread between polarisations. r²SCAN+rVV10 misplaces the f levels of Eu, so the transitions from or to them are unreliable.", "The remaining notes are on the crystal's structure and ground state.", "The magnetic order is undecided, since the lowest states are too close to rank with confidence.", "The gap depends on the order: in r²SCAN+rVV10 and on the same k-points, another state, with opposed spins and no net moment, has a gap that is 0.09 eV wider."]}, "run_times": {"this_property": ["HSE06 single point with band energies (10 atoms, 24 k-points, bands at 4 k-points, spin-polarised): 28 s on 16 vCPUs (Intel Xeon).", "r²SCAN+rVV10 single point with independent-particle optics (10 atoms, 160 k-points, 40-point k-mesh for the optics, 141 bands, k·p interpolation between the k-points, spin-polarised): 49 s on 16 vCPUs (Intel Xeon).", "r²SCAN+rVV10 single point with independent-particle optics (10 atoms, 160 k-points, 1 k-point for the optics, 41 empty bands, spin-polarised): 42 s on 16 vCPUs (Intel Xeon).", "Together these used 32 vCPU-minutes."]}}